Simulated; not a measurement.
{"formula": "Hf5Ga2Bi", "space_group": "I4/mcm", "property": "Bader charges", "method": {"name": "r²SCAN, with Bader's analysis of the density", "program": "our DFT code", "known_error": "In our tests on over 100 crystals, our DFT code's and VASP's mean charges of an element differed by 0.01 e in the median, and by about 0.3 e at most, in perchlorates, where our DFT code's match a calculation with all the electrons."}, "notes": ["A Bader charge is not an oxidation state: in a salt it's usually smaller, and in an alloy it also counts how the atoms share the space.", "Our own script averages the atoms' charges, and gives any maximum of the density on a bond between two like atoms of a non-metal or metalloid to those atoms.", "Electrons between the atoms, as in an electride, count as an atom's unless the density has a maximum there.", "The values leave out spin–orbit coupling."], "structure": {"cell": {"a": 7.218, "c": 12.525}, "sites": [["Hf", "4c", 0, 0, 0], ["Hf", "16l", 0.1556, 0.6556, 0.1477], ["Ga", "8h", 0.3605, 0.8605, 0], ["Bi", "4a", 0, 0, 0.25]], "relaxed_in": "r²SCAN", "starting_structure": "a calculated one from the Alexandria database"}, "values": {"mean_charges_e": {"Hf": 0.95, "Ga": -1.56, "Bi": -1.66}, "mean_basin_volumes_Å3": {"Hf": 18.0, "Ga": 21.6, "Bi": 30.1}}, "ground_state": {"method": "r²SCAN", "program": "our DFT code", "energy_above_hull_meV_per_atom": 39, "magnetic_order": "none"}, "run_times": {"this_property": ["Our DFT code, r²SCAN single point with Bader charges (16 atoms, 288 k-points): 1.7 min on 4 vCPUs (Intel Xeon)."]}}